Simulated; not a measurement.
{"material": "amorphous SiO₂/largely crystalline HfO₂ with an oxide layer of 50% Ba and 50% In, at 3.6×10¹⁴ cations/cm²", "family": "thinner and thicker dipole layers between amorphous silica and largely crystalline hafnia", "design": {"dopant": "Ba", "codopant": "In", "share": 50, "cations": 4}, "added_cations_1e14_per_cm2": {"Ba": 1.81, "In": 1.81}, "method": "Learned potentials made this structure. NEP89 quenched the two films, and PET-MAD relaxed them, and then, with every mass set to 25 u, melted the middle of the stack at 5000 K, held it at 3200 K for 4.5 ps, cooled it to 1400 K in 9 ps and then to 100 K, and relaxed it. r²SCAN at 500 eV (PAW, Γ point, dipole correction) then relaxed it for up to 12 steps, towards 0.12 eV/Å. Atoms tagged 0 stayed where the potentials put them, and those tagged 2 moved as one body. The undoped stacks' and crystalline oxides' values were calculated beforehand in the DFT code, with the same PAW files. A threshold shift is the vacuum step of a blank, which is the same stack with a layer of HfO₂, less this stack's. The blank's layer has as many cations as this one. What HSE06 adds to the blank is taken from a blank with eight. No cell was tested for whether bonds still join the silica to the hafnia.", "check_against_measurements": "At this dose the method failed its check. With La, Al and Y, mean shifts from the blank were 0.165 V off, where predicting no shift gives 0.166, though the three came out in the measured order. From the stack with no layer, which wasn't the check's zero, they were 0.05 V off. The measured values were interpolated or scaled from other doses, and the other elements and quantities are unchecked at this one. No measured shift was compared for Ba. No measured shift was compared for In.", "limits": "There is no silicon channel, gate metal or fixed charge, and the layer was put at the interface by hand. The potentials have no explicit long-range electrostatics. PET-MAD's energies favour large dipoles more than r²SCAN's do, so it probably exaggerates differences between layers. The slab's free faces can set its gap. The melt's height is fixed by an assumed volume for each oxide, which the added thickness mostly repeats.", "note": "This is one small glass. Its step scatters from glass to glass by 0.6 to 1.2 V, depending on the layer, so only the mean of many is a prediction. A state's shares are as the DFT code divides it among the atoms, and another division would give other shares.", "zero_of_the_shifts": "The blank only adds HfO₂ to HfO₂, which should shift nothing, yet its vacuum step lies 0.21 ± 0.05 V from that of the stack with no layer, for an unknown cause. So the zero of these shifts is unsure by about that much, and those from the blank were mostly more negative than the measured ones.", "threshold_shift_of_all_cells_V": {"mean": -0.468, "standard_error": 0.082, "cells": 128, "mean_from_the_stack_with_no_layer": -0.255}, "r2SCAN": {"vacuum_step_hafnia_less_silica_eV": -1.319, "slab_gap_eV": 3.948, "highest_filled_state_shares": {"O": 0.95, "Si": 0.01, "Hf": 0.03, "In": 0.0, "Ba": 0.0}, "lowest_empty_state_shares": {"O": 0.44, "Si": 0.0, "Hf": 0.54, "In": 0.01, "Ba": 0.0}, "threshold_shift_V": -0.191, "largest_force_left_eV_per_angstrom": 0.684, "dopants": {"Ba": {"effective_coordination_number": 5.54, "oxygen_bond_angstrom": 2.664, "share_of_its_oxygens_on_Si": 0.5, "share_of_its_oxygens_on_Hf": 0.6}, "In": {"effective_coordination_number": 5.81, "oxygen_bond_angstrom": 2.198, "share_of_its_oxygens_on_Si": 0.09, "share_of_its_oxygens_on_Hf": 0.91}}, "Si_O_Si_bridges": 45, "oxygens_on_one_Si": 6, "O_O_bonds": 0}, "structure_from_the_learned_potentials": {"cell_angstrom": [10.5, 10.5, 28.0], "elements": "O O O O O O Si O Si Si Si O O O O O Si Si Si O O O O O O Si Si Si O O O Si O O O O Si O O O O Si O O O O Si Si O O Si Si O O Si O O O O O Si Si Si Si O O O Si O O O Si O O Hf O O Hf O Hf O O O Hf O Hf O O O O Hf O Hf Hf Hf Hf O O O O O O Hf O O O Hf O Hf O O O O Hf O O Hf Hf O O O Hf O O Hf O Hf O O O Hf Hf O O O Hf Hf O O O O Hf O O In O O Ba Ba In O O O", "tags": "101110011011010001010010011000100001011110010000100011110011111001010101211122122221221112212111211211222111121122221212211221122111221221112221111111111", "positions_angstrom": [[7.66, 2.617, 9.87], [5.072, 6.774, 6.614], [5.484, 6.137, 10.111], [8.1, 4.347, 11.835], [1.56, 8.363, 12.013], [7.881, 7.636, 6.276], [1.552, 8.604, 6.619], [7.379, 10.124, 12.6], [3.878, 6.077, 9.952], [4.148, 9.952, 6.451], [8.598, 0.171, 11.737], [3.266, 7.616, 10.082], [2.979, 3.093, 6.521], [3.948, 2.021, 12.557], [3.766, 5.393, 8.343], [9.77, 1.144, 8.708], [4.413, 2.364, 6.752], [6.06, 9.164, 12.558], [8.202, 1.289, 9.112], [3.301, 5.29, 11.309], [1.189, 4.68, 8.102], [5.832, 3.13, 6.444], [2.038, 0.441, 12.271], [2.469, 7.542, 7.483], [9.342, 5.638, 5.555], [1.718, 8.138, 10.395], [3.633, 0.569, 11.986], [9.357, 4.074, 6.002], [6.7, 7.83, 8.468], [0.802, 9.751, 7.482], [0.951, 6.816, 9.899], [0.252, 5.694, 8.964], [4.373, 0.968, 5.904], [9.897, 6.681, 7.963], [2.63, 5.498, 6.02], [8.008, 6.728, 10.524], [3.447, 0.871, 8.905], [8.885, 1.786, 11.955], [1.071, 9.58, 9.862], [6.448, 2.372, 12.289], [9.746, 6.136, 12.568], [7.42, 2.819, 6.724], [1.883, 1.278, 8.722], [4.989, 4.333, 13.133], [0.444, 3.66, 5.914], [4.423, 2.023, 8.34], [1.805, 4.212, 6.646], [0.62, 0.262, 8.722], [4.64, 9.983, 12.64], [3.784, 10.035, 8.044], [9.432, 7.019, 6.423], [6.34, 7.835, 6.89], [2.955, 0.525, 16.427], [9.864, 4.918, 10.083], [6.59, 7.321, 10.028], [2.457, 3.917, 13.654], [8.34, 2.939, 5.316], [7.462, 1.465, 7.657], [6.12, 8.431, 11.108], [3.855, 0.531, 10.404], [5.209, 2.737, 13.249], [8.963, 5.658, 11.278], [3.5, 4.991, 12.944], [3.541, 6.37, 7.068], [8.438, 3.956, 7.4], [8.071, 0.051, 10.166], [2.795, 9.296, 5.746], [7.716, 2.847, 11.462], [5.598, 9.187, 6.326], [9.986, 9.966, 12.118], [0.24, 7.899, 5.879], [1.014, 9.753, 12.695], [7.771, 3.131, 20.666], [7.927, 10.163, 17.801], [1.556, 6.725, 18.633], [1.148, 4.692, 18.784], [7.77, 10.132, 20.667], [3.932, 1.377, 21.163], [2.736, 6.29, 17.124], [1.267, 6.626, 22.258], [7.814, 1.379, 22.623], [10.299, 6.628, 20.864], [10.298, 3.128, 20.866], [7.425, 3.501, 18.574], [2.562, 4.877, 22.634], [1.267, 3.126, 22.259], [3.777, 8.271, 19.039], [3.908, 4.953, 19.098], [9.121, 1.455, 19.094], [7.814, 4.879, 22.621], [6.522, 3.126, 22.253], [6.449, 8.008, 18.747], [9.184, 4.877, 21.151], [2.622, 4.855, 15.597], [8.382, 1.136, 16.291], [10.058, 10.199, 18.551], [0.121, 1.377, 22.679], [10.246, 6.482, 17.568], [0.618, 5.115, 15.493], [5.375, 1.376, 22.684], [10.009, 10.363, 16.582], [7.112, 0.044, 15.354], [1.268, 10.126, 22.259], [0.12, 4.878, 22.68], [2.521, 6.63, 20.677], [8.61, 3.276, 16.958], [2.805, 10.128, 18.344], [9.764, 1.808, 14.939], [6.386, 8.629, 15.822], [10.297, 10.126, 20.868], [3.815, 3.417, 16.662], [1.262, 0.837, 18.568], [5.045, 10.127, 20.871], [6.521, 6.626, 22.252], [2.562, 1.38, 22.635], [5.374, 8.376, 22.684], [10.353, 4.364, 17.279], [9.184, 1.377, 21.151], [1.274, 2.982, 16.759], [2.519, 3.131, 20.676], [7.772, 6.63, 20.666], [8.228, 6.808, 18.321], [6.569, 5.306, 18.243], [2.562, 8.379, 22.633], [3.934, 8.376, 21.161], [9.206, 8.374, 19.138], [4.759, 1.615, 16.524], [5.374, 4.876, 22.684], [7.814, 8.378, 22.62], [6.437, 1.948, 17.67], [4.842, 6.593, 18.24], [6.36, 9.968, 18.825], [0.12, 8.375, 22.681], [5.045, 3.126, 20.871], [6.167, 8.259, 13.884], [6.521, 10.125, 22.253], [9.185, 8.376, 21.151], [1.24, 8.75, 18.363], [3.931, 1.325, 18.959], [7.939, 7.512, 16.429], [5.046, 6.626, 20.869], [3.932, 4.876, 21.163], [2.519, 10.133, 20.677], [8.962, 4.853, 18.993], [1.044, 0.97, 15.687], [0.983, 9.721, 14.293], [5.124, 7.232, 16.449], [10.132, 7.519, 14.868], [10.496, 3.597, 13.275], [2.608, 3.134, 18.517], [5.173, 10.028, 17.218], [5.374, 2.175, 14.747], [3.325, 6.102, 14.127]]}, "structure_after_r2SCAN": {"cell_angstrom": [10.5, 10.5, 28.0], "elements": "O O O O O O Si O Si Si Si O O O O O Si Si Si O O O O O O Si Si Si O O O Si O O O O Si O O O O Si O O O O Si Si O O Si Si O O Si O O O O O Si Si Si Si O O O Si O O O Si O O Hf O O Hf O Hf O O O Hf O Hf O O O O Hf O Hf Hf Hf Hf O O O O O O Hf O O O Hf O Hf O O O O Hf O O Hf Hf O O O Hf O O Hf O Hf O O O Hf Hf O O O Hf Hf O O O O Hf O O In O O Ba Ba In O O O", "tags": "101110011011010001010010011000100001011110010000100011110011111001010101211122122221221112212111211211222111121122221212211221122111221221112221111111111", "positions_angstrom": [[7.626, 2.646, 9.777], [5.072, 6.774, 6.614], [5.466, 6.149, 10.122], [8.0, 4.351, 11.748], [1.536, 8.336, 11.969], [7.881, 7.636, 6.276], [1.552, 8.604, 6.619], [7.355, 10.134, 12.606], [3.869, 6.084, 9.904], [4.148, 9.952, 6.451], [8.544, 0.167, 11.681], [3.271, 7.628, 10.04], [2.979, 3.093, 6.521], [4.077, 1.718, 13.121], [3.766, 5.393, 8.343], [9.77, 1.144, 8.708], [4.413, 2.364, 6.752], [6.057, 9.118, 12.491], [8.202, 1.289, 9.112], [3.196, 5.226, 11.125], [1.189, 4.68, 8.102], [5.832, 3.13, 6.444], [2.028, 0.415, 12.272], [2.469, 7.542, 7.483], [9.342, 5.638, 5.555], [1.724, 8.124, 10.364], [3.643, 0.529, 12.069], [9.357, 4.074, 6.002], [6.7, 7.83, 8.468], [0.802, 9.751, 7.482], [0.943, 6.804, 9.896], [0.252, 5.694, 8.964], [4.373, 0.968, 5.904], [9.897, 6.681, 7.963], [2.63, 5.498, 6.02], [8.01, 6.714, 10.446], [3.447, 0.871, 8.905], [8.784, 1.787, 11.825], [1.1, 9.576, 9.84], [6.317, 2.356, 12.103], [9.728, 6.077, 12.463], [7.42, 2.819, 6.724], [1.883, 1.278, 8.722], [4.862, 4.285, 12.921], [0.444, 3.66, 5.914], [4.423, 2.023, 8.34], [1.805, 4.212, 6.646], [0.62, 0.262, 8.722], [4.568, 9.773, 12.515], [3.784, 10.035, 8.044], [9.432, 7.019, 6.423], [6.34, 7.835, 6.89], [2.772, 0.352, 15.982], [9.838, 4.877, 10.028], [6.586, 7.308, 10.0], [2.318, 3.75, 13.311], [8.34, 2.939, 5.316], [7.462, 1.465, 7.657], [6.193, 8.478, 11.016], [3.837, 0.772, 10.473], [5.324, 2.781, 13.325], [8.916, 5.622, 11.196], [3.361, 4.885, 12.735], [3.541, 6.37, 7.068], [8.438, 3.956, 7.4], [8.005, 0.034, 10.12], [2.795, 9.296, 5.746], [7.616, 2.857, 11.36], [5.598, 9.187, 6.326], [9.964, 9.989, 11.975], [0.24, 7.899, 5.879], [0.967, 9.723, 12.61], [7.386, 2.874, 20.255], [7.425, 9.708, 16.934], [1.29, 6.53, 18.247], [0.862, 4.458, 18.339], [7.385, 9.875, 20.255], [3.547, 1.12, 20.752], [2.483, 6.052, 16.772], [0.882, 6.37, 21.847], [7.429, 1.122, 22.212], [9.914, 6.372, 20.453], [9.913, 2.871, 20.455], [7.029, 3.288, 18.179], [2.176, 4.62, 22.223], [0.882, 2.87, 21.848], [3.295, 7.917, 18.635], [3.597, 4.699, 18.696], [8.589, 0.958, 18.662], [7.429, 4.622, 22.21], [6.136, 2.869, 21.842], [6.099, 7.853, 18.316], [8.799, 4.621, 20.739], [2.35, 4.61, 15.285], [7.895, 1.031, 15.744], [9.774, 9.914, 18.024], [-0.264, 1.12, 22.268], [9.914, 6.26, 17.25], [0.343, 4.968, 15.17], [4.99, 1.119, 22.273], [9.534, 10.251, 16.103], [6.092, 0.156, 15.122], [0.882, 9.869, 21.848], [-0.265, 4.621, 22.269], [2.136, 6.373, 20.266], [8.282, 2.95, 16.647], [2.591, 9.894, 17.882], [9.327, 1.629, 14.518], [6.095, 8.443, 15.705], [9.912, 9.87, 20.456], [3.57, 3.151, 16.211], [0.924, 0.567, 17.899], [4.66, 9.87, 20.46], [6.136, 6.369, 21.841], [2.177, 1.123, 22.224], [4.989, 8.119, 22.273], [10.024, 4.184, 16.905], [8.799, 1.12, 20.74], [0.985, 2.83, 16.276], [2.134, 2.874, 20.264], [7.387, 6.374, 20.254], [7.868, 6.566, 17.952], [6.228, 5.091, 17.838], [2.177, 8.122, 22.221], [3.548, 8.12, 20.75], [8.806, 8.202, 18.718], [4.638, 1.295, 16.044], [4.989, 4.62, 22.272], [7.428, 8.121, 22.209], [6.076, 1.572, 17.553], [4.512, 6.384, 17.849], [6.271, 9.916, 18.428], [-0.265, 8.119, 22.27], [4.66, 2.87, 20.46], [6.227, 8.135, 13.738], [6.136, 9.869, 21.842], [8.8, 8.12, 20.739], [0.91, 8.516, 17.815], [3.458, 1.141, 18.625], [7.613, 7.174, 16.096], [4.661, 6.369, 20.458], [3.547, 4.62, 20.751], [2.134, 9.876, 20.265], [8.611, 4.576, 18.598], [0.736, 0.845, 15.472], [0.827, 9.62, 14.19], [4.765, 7.076, 16.067], [9.891, 7.416, 14.669], [10.38, 3.492, 13.029], [2.385, 2.93, 18.065], [4.69, 9.802, 17.176], [5.892, 2.635, 14.836], [3.085, 5.958, 13.919]]}, "run_times": ["melt and quench of 2 cells with the learned potential PET-MAD, 64 runs (153 atoms): 2,117 to 4,718 s each on 4 vCPUs (AMD EPYC, Intel Xeon).", "r²SCAN relaxation, 128 runs (153 atoms): 93 to 873 s each on 16 vCPUs (AMD EPYC, Intel Xeon).", "HSE06 single point, 4 runs (153 atoms): 339 to 853 s each on 16 vCPUs (AMD EPYC, Intel Xeon)."]}